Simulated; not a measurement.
{"material": "amorphous Ta₀.₆Pr₀.₄O₂.₁ on 4H-SiC", "family": "amorphous insulators on GaN and silicon carbide", "design": {"channel": "4H-SiC", "host": "Ta", "guest": "Pr", "share": 0.4, "nitrogen": 0}, "what": "one cell of amorphous Ta₀.₆Pr₀.₄O₂.₁", "formula": "Pr12Ta18O63", "method": "Quenched from the melt with the learned potential PET-MAD, which also gave the vibrations, and relaxed with its cell in r²SCAN (our DFT code). The gap with vibrations is from one snapshot, so its difference from the gap at rest is noisy. A gap is at Γ. It passes over one filled level for every 20 anions, and up to as many empty ones that are spread over fewer than ten atoms. The optical permittivity is from r²SCAN in VASP.", "check_against_measurements": {"summary": "Barriers for holes were compared with 18 photoemission values from three groups, mostly of simple oxides on GaN. A change of insulator within one group's values was 0.63 eV off, against 1.03 eV for predicting no change, but among the metal oxides alone it was hardly better than predicting no change. Barriers for electrons failed the same check (1.6 eV off, no better than no change), and oxynitrides, the interface's own dipole and the other properties are unchecked.", "properties": {"barrier for holes": {"bar": "missed, with an error in a change of 0.63 eV, where 0.5 was allowed and predicting no change gives 1.03", "least_change_taken_as_resolved": "0.65 eV"}}, "failed": {"barrier for electrons": "an error in a change of 1.63 eV, against a bar of 0.50 and 1.60 for predicting no change"}}, "caveats": ["The learned potential treated Pr as La. DFT has Pr with its 4f shell in the core, so the edges leave out any 4f levels.", "The hybrid's gaps of these glasses can miss those of real films by about 2 eV either way. Silica's is 9.9 eV against a measured 8.9 (Afanas'ev and Stesmans, 2000), and MgO's barriers on GaN are 2.3 eV for holes and 0.1 for electrons, against a measured 1.2 and 2.8 (Supardan and colleagues, 2019)."], "caution": "Some of these results are doubtful; see the notes after them.", "quench_ps": 14.4, "partly_crystallised": false, "density_g_cm3": 6.989, "optical_permittivity_zz": 3.836, "gap_ev": {"r2scan": 4.419, "hse06": 5.471, "dielectric_dependent_pbe0": 6.334, "dielectric_dependent_pbe0_with_vibrations": 6.167}, "cations": {"Pr": {"anions_around": 7.5, "median_bond_angstrom": 2.473}, "Ta": {"anions_around": 5.5, "median_bond_angstrom": 1.935}}, "largest_force_left_ev_angstrom": 0.025, "structure_from_learned_potential": {"lattice_angstrom": [[11.241, 0.0, 0.0], [0.0, 11.241, 0.0], [0.0, 0.0, 11.241]], "sites_fractional": [["O", 0.0009, 0.4042, 0.607], ["Pr", 0.215, 0.3035, 0.6595], ["O", 0.1591, 0.9808, 0.8204], ["O", 0.2104, 0.9975, 0.3888], ["O", 0.4983, 0.7422, 0.9157], ["O", 0.4265, 0.4961, 0.9653], ["O", 0.8152, 0.5243, 0.1444], ["O", 0.4799, 0.636, 0.4802], ["Pr", 0.8377, 0.7529, 0.841], ["Ta", 0.1655, 0.6026, 0.1682], ["Ta", 0.7337, 0.4714, 0.7371], ["Ta", 0.5101, 0.5778, 0.856], ["O", 0.7047, 0.5863, 0.3349], ["O", 0.7882, 0.2952, 0.1571], ["O", 0.8228, 0.8637, 0.6608], ["Ta", 0.1867, 0.8607, 0.7134], ["Ta", 0.1215, 0.5963, 0.8905], ["Pr", 0.4728, 0.585, 0.2758], ["O", 0.8334, 0.7631, 0.0559], ["O", 0.3004, 0.4719, 0.1885], ["O", 0.1151, 0.9278, 0.5832], ["O", 0.8781, 0.4218, 0.3814], ["O", 0.5341, 0.0978, 0.4046], ["Pr", 0.9166, 0.3931, 0.017], ["O", 0.205, 0.6781, 0.016], ["Ta", 0.0168, 0.4673, 0.4554], ["Ta", 0.2063, 0.075, 0.207], ["Pr", 0.7778, 0.0845, 0.008], ["O", 0.1349, 0.2367, 0.8485], ["O", 0.6535, 0.0832, 0.1673], ["O", 0.6774, 0.8957, 0.4812], ["O", 0.2477, 0.7341, 0.5797], ["Pr", 0.5562, 0.2563, 0.5503], ["Pr", 0.8854, 0.2247, 0.6613], ["O", 0.2671, 0.6833, 0.273], ["Ta", 0.6811, 0.9493, 0.6388], ["O", 0.533, 0.0345, 0.7152], ["O", 0.3556, 0.8616, 0.7407], ["Ta", 0.5088, 0.8855, 0.8333], ["O", 0.7279, 0.3643, 0.6078], ["O", 0.5635, 0.451, 0.7462], ["O", 0.6702, 0.282, 0.3723], ["O", 0.1137, 0.4779, 0.0363], ["O", 0.0377, 0.7073, 0.2002], ["Ta", 0.0574, 0.078, 0.4594], ["O", 0.345, 0.1491, 0.538], ["O", 0.4591, 0.0083, 0.9338], ["O", 0.2734, 0.2457, 0.1735], ["O", 0.1858, 0.083, 0.0428], ["O", 0.7193, 0.1056, 0.5877], ["Ta", 0.9576, 0.8679, 0.1402], ["O", 0.8744, 0.0002, 0.1836], ["Ta", 0.5018, 0.1599, 0.8542], ["Pr", 0.1316, 0.7953, 0.4034], ["O", 0.0996, 0.476, 0.2833], ["O", 0.6604, 0.1926, 0.8564], ["O", 0.177, 0.3852, 0.465], ["O", 0.6841, 0.5879, 0.876], ["O", 0.922, 0.0874, 0.8165], ["O", 0.5931, 0.7028, 0.155], ["O", 0.9175, 0.1667, 0.4455], ["Pr", 0.2821, 0.3444, 0.9796], ["Ta", 0.2409, 0.3546, 0.3035], ["O", 0.6798, 0.9099, 0.8447], ["O", 0.7991, 0.6089, 0.6683], ["Pr", 0.7954, 0.718, 0.4859], ["Pr", 0.7585, 0.0553, 0.3522], ["Ta", 0.3827, 0.0315, 0.4311], ["O", 0.1282, 0.1875, 0.3226], ["Ta", 0.7503, 0.6763, 0.1838], ["O", 0.1094, 0.9305, 0.2014], ["O", 0.5662, 0.8048, 0.6711], ["O", 0.0978, 0.7355, 0.7861], ["Ta", 0.4179, 0.7322, 0.5949], ["O", 0.409, 0.6235, 0.7269], ["O", 0.411, 0.8828, 0.4933], ["Ta", 0.737, 0.4025, 0.2723], ["O", 0.1999, 0.4784, 0.809], ["O", 0.3898, 0.344, 0.3703], ["O", 0.405, 0.2552, 0.7572], ["O", 0.9681, 0.9422, 0.4153], ["O", 0.085, 0.156, 0.6055], ["Pr", 0.5135, 0.2161, 0.2036], ["O", 0.9582, 0.581, 0.8973], ["O", 0.3681, 0.0467, 0.2474], ["Ta", 0.0603, 0.099, 0.9109], ["O", 0.836, 0.3742, 0.8243], ["O", 0.0009, 0.632, 0.4718], ["O", 0.4577, 0.2351, 0.998], ["O", 0.9657, 0.1859, 0.0243], ["O", 0.5816, 0.4248, 0.2069], ["O", 0.8273, 0.7901, 0.2829], ["O", 0.9805, 0.9261, 0.9863]]}, "structure_after_r2scan": {"lattice_angstrom": [[11.485, -0.019, -0.204], [-0.019, 11.071, -0.156], [-0.204, -0.156, 11.134]], "sites_fractional": [["O", 0.0118, 0.4004, 0.5976], ["Pr", 0.2134, 0.2973, 0.6595], ["O", 0.1513, 0.9739, 0.8303], ["O", 0.2095, 0.9976, 0.3978], ["O", 0.5033, 0.7253, 0.9112], ["O", 0.4357, 0.4746, 0.9451], ["O", 0.8141, 0.5207, 0.1392], ["O", 0.4694, 0.6446, 0.4665], ["Pr", 0.8414, 0.7583, 0.8445], ["Ta", 0.1768, 0.6199, 0.1575], ["Ta", 0.7458, 0.4772, 0.725], ["Ta", 0.5165, 0.5609, 0.8419], ["O", 0.7188, 0.5881, 0.3352], ["O", 0.7854, 0.2908, 0.1411], ["O", 0.8211, 0.8772, 0.6687], ["Ta", 0.189, 0.8547, 0.7198], ["Ta", 0.1164, 0.5917, 0.8822], ["Pr", 0.4841, 0.5937, 0.2649], ["O", 0.8393, 0.7543, 0.0583], ["O", 0.3131, 0.4878, 0.1758], ["O", 0.119, 0.9207, 0.5869], ["O", 0.9005, 0.4128, 0.359], ["O", 0.531, 0.0998, 0.4063], ["Pr", 0.9176, 0.398, 0.0105], ["O", 0.2027, 0.6872, 0.0022], ["Ta", 0.0291, 0.4668, 0.4483], ["Ta", 0.1885, 0.0767, 0.2145], ["Pr", 0.7762, 0.0941, 0.014], ["O", 0.1207, 0.2368, 0.8448], ["O", 0.6444, 0.0769, 0.1647], ["O", 0.6741, 0.8954, 0.4883], ["O", 0.2509, 0.7253, 0.5819], ["Pr", 0.5693, 0.2751, 0.5416], ["Pr", 0.8909, 0.2245, 0.652], ["O", 0.2846, 0.7075, 0.2552], ["Ta", 0.6751, 0.9533, 0.6488], ["O", 0.5279, 0.0335, 0.7347], ["O", 0.3553, 0.8535, 0.7511], ["Ta", 0.5118, 0.8769, 0.843], ["O", 0.7467, 0.3731, 0.5877], ["O", 0.5779, 0.439, 0.7203], ["O", 0.6816, 0.2747, 0.3624], ["O", 0.1137, 0.4824, 0.036], ["O", 0.043, 0.7079, 0.1992], ["Ta", 0.045, 0.0536, 0.459], ["O", 0.3525, 0.1717, 0.5394], ["O", 0.459, 0.9955, 0.9483], ["O", 0.2451, 0.2603, 0.2091], ["O", 0.1723, 0.1016, 0.0496], ["O", 0.703, 0.1157, 0.6085], ["Ta", 0.9517, 0.8711, 0.1456], ["O", 0.8745, 0.0084, 0.1909], ["Ta", 0.4862, 0.1538, 0.8736], ["Pr", 0.1511, 0.7835, 0.4038], ["O", 0.1327, 0.5098, 0.2985], ["O", 0.6358, 0.2052, 0.8954], ["O", 0.1858, 0.3776, 0.4601], ["O", 0.688, 0.5838, 0.8644], ["O", 0.914, 0.0891, 0.8104], ["O", 0.5993, 0.7056, 0.1474], ["O", 0.8953, 0.1212, 0.4619], ["Pr", 0.2749, 0.3406, 0.9793], ["Ta", 0.2682, 0.39, 0.312], ["O", 0.6805, 0.9072, 0.8543], ["O", 0.809, 0.6196, 0.6639], ["Pr", 0.8302, 0.7434, 0.4886], ["Pr", 0.7372, 0.0407, 0.3469], ["Ta", 0.3785, 0.0417, 0.4365], ["O", 0.074, 0.1471, 0.3145], ["Ta", 0.7512, 0.6752, 0.185], ["O", 0.1099, 0.9243, 0.1936], ["O", 0.5617, 0.8081, 0.6738], ["O", 0.0938, 0.7284, 0.7764], ["Ta", 0.4177, 0.7337, 0.5927], ["O", 0.4184, 0.6095, 0.7118], ["O", 0.4039, 0.8912, 0.5021], ["Ta", 0.7437, 0.3979, 0.2627], ["O", 0.1984, 0.4711, 0.8061], ["O", 0.4196, 0.3772, 0.3757], ["O", 0.3773, 0.2517, 0.7905], ["O", 0.9776, 0.8977, 0.4145], ["O", 0.0829, 0.1515, 0.5966], ["Pr", 0.512, 0.2139, 0.2117], ["O", 0.9561, 0.5783, 0.8891], ["O", 0.3542, 0.0636, 0.2581], ["Ta", 0.0499, 0.1003, 0.9088], ["O", 0.8381, 0.3708, 0.8146], ["O", 0.0107, 0.6328, 0.4744], ["O", 0.4273, 0.2164, 0.0223], ["O", 0.9604, 0.1929, 0.0213], ["O", 0.5886, 0.4232, 0.2027], ["O", 0.8187, 0.8037, 0.2798], ["O", 0.9632, 0.9282, 0.987]]}, "notes_on_the_results": {"known_limit": "Against 12 measured cases on GaN and SiC, ten of this method's conduction edges were within about 0.8 eV, as often high as low. MgO's was about 3 eV too low, and that of an oxide of Al and Ti 1.5 eV too high. So a change in the barrier for electrons between insulators was no better than predicting none. Where our DFT code holds a lanthanide's 4f shell in the core, it uses pslibrary's PAW files with an added f projector. That projector was set by agreement with VASP, so a repeat in VASP isn't wholly independent. "}, "run_times": ["r²SCAN and HSE06 on the channel's crystal in our DFT code (8 atoms): 8 s on 16 vCPUs (Intel Xeon).", "melt, quench and vibrations of the glass with PET-MAD, 6 runs (93 atoms): 1,239 to 1,942 s each on 4 vCPUs (AMD EPYC).", "r²SCAN relaxation of the glass in our DFT code, 6 runs (93 atoms): 182 to 461 s each on 16 vCPUs (AMD EPYC).", "levels of the glass in our DFT code, once with HSE06 and twice with dielectric-dependent PBE0, 6 runs (93 atoms): 188 to 237 s each on 16 vCPUs (AMD EPYC).", "melt and quench of the insulator on the channel with PET-MAD, 10 runs (273 atoms): 677 to 1,231 s each on 16 vCPUs (AMD EPYC, Intel Xeon).", "r²SCAN relaxation of the stack in our DFT code, 10 runs (369 atoms): 244 to 785 s each on 16 vCPUs (AMD EPYC, Intel Xeon)."]}